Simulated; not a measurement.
{"formula": "Rb3Ce2ScSe6", "space_group": "C2/m", "property": "magnetic ordering temperature, exchange couplings and magnons", "method": {"name": "r²SCAN+rVV10 fit to collinear orders' energies, with a classical Monte Carlo", "program": "The DFT code and UppASD 6.0.2", "known_error": "Our tests had too few crystals with such spins to give its error."}, "notes": ["These values belong to the calculated collinear order, which may well not be the real one, and another order would have others.", "The couplings are from the energies of collinear orders, with the relaxed crystal held. 16 runs were made, in cells of up to 24 atoms. The k-meshes have 30 to 63 points.", "The Curie–Weiss temperature is much rougher than an ordering temperature, and can have the wrong sign where couplings compete.", "With the same couplings, quantum spins S would have mean-field and Curie–Weiss temperatures (S + 1)/S times as large as these classical ones.", "The remaining notes are on the crystal's structure and ground state.", "r²SCAN leaves the 4f electron of trivalent Ce at the Fermi level, which can make an insulator a metal. A partly filled 4f shell has several states in r²SCAN, and a calculation can end in one that is up to 0.1 eV per atom above the lowest.", "r²SCAN+rVV10 can choose the wrong magnetic order, or give one to a crystal that really has none."], "caution": "Some of these results are doubtful; see the notes after them.", "values": {"neel_temperature_K": null}, "structure": {"cell": {"a": 7.387, "b": 12.794, "c": 8.251, "beta": 107.42}, "sites": [["Rb", "2a", 0, 0, 0], ["Rb", "4g", 0, 0.329, 0], ["Ce", "4h", 0, 0.1662, 0.5], ["Sc", "2d", 0, 0.5, 0.5], ["Se", "4i", 0.2539, 0, 0.6986], ["Se", "8j", 0.2219, 0.3437, 0.6968]], "relaxed_in": "r²SCAN+rVV10", "starting_structure": "a calculated one from the Alexandria database"}, "ground_state": {"method": "r²SCAN+rVV10", "program": "dft", "energy_above_hull_meV_per_atom": 19, "magnetic_order": "antiferromagnetic", "kind_of_order_is_decided_in_this_method": false}, "notes_on_the_results": {"notes": ["Those differ slightly, which adds to the error of any difference between the runs, and can by itself fail a check.", "Because of the f moments of Ce, none of the figures below is given as a value.", "They are fitted to E = −Σ J e·e over pairs of unit vectors, so a positive J favours parallel spins. There are 7 couplings, out to 8.5 Å, which take in those of longer bonds. Of the couplings, 2 are too small to tell from none, and taken as none. The fit misses the energies by 0.00 meV per spin, where those energies span 0.44 meV per spin. The spins are Ce 1.0 μB, by the orders' net moments. Spin–orbit coupling is left out, and the functional describes the f moments of Ce badly, so what follows may be far from the truth.", "The chief couplings in meV, each with the first atom's number of such neighbours and how their spins lie: Ce–Ce −0.10 (1 at 4.25 Å, opposed), −0.11 (2 at 4.27 Å, opposed), +0.04 (6 at 7.39 Å, parallel), −0.06 (2 at 8.52 Å, opposed).", "All of one atom's couplings add up to: Ce +0.70 meV. In such a sum each counts as positive where it favours this order. In the model, parallel spins lie 0.44 meV per spin above this order, with the structure held.", "In the model this order is stable against every small turn, so no spiral, canting or other order lies lower.", "In a classical Monte Carlo (UppASD) it orders at 1.6 K, against 2.7 K in mean field. In one direction its order has next to no stiffness, since its layers or chains are hardly coupled or since couplings cancel, and a lone layer or chain of such spins never quite orders. So the Monte Carlo's figure is only an estimate: the temperature at which the order spreads across the finite sample that was simulated, or across one of its layers. Whether and where the real crystal orders would depend on its anisotropy and on quantum fluctuations, which are left out. The Curie–Weiss temperature is −0.67 K for these classical spins.", "Magnons, by UppASD's linear spin-wave theory without anisotropy: their band is 1.6 meV wide, and long waves travel at 0.81 km/s in the fastest direction. The long waves' speed in the slowest direction couldn't be settled.", "The remaining notes are on the crystal's structure and ground state.", "The magnetic order is undecided, since the lowest states are too close to rank with confidence.", "The gap depends on the order: in r²SCAN+rVV10 and on the same k-points, another state, with a net moment of 2.0 μB per formula unit, has a gap that is 0.09 eV narrower.", "Beside the open 4f shell of trivalent Ce, the gap in r²SCAN+rVV10 usually opens at the 4f levels, and one of this size was typically a third of HSE06's in our tests."]}, "run_times": {"this_property": ["r²SCAN+rVV10 single point, 11 runs (spin-polarised): from 57 s (12 atoms, 63 k-points) to 2.8 min (24 atoms, 32 k-points) on 16 vCPUs (Intel Xeon), summing to 21 min.", "r²SCAN+rVV10 single point, 5 runs (24 atoms, 32 k-points, spin-polarised): 43 to 69 s each on 16 vCPUs (Intel Xeon), summing to 4.6 min.", "UppASD, classical Heisenberg Monte Carlo temperature scan with the model's ground state and spin waves (2 spins and 11 couplings per cell, supercells of some thousands of spins): 24 s on 16 vCPUs (AMD EPYC).", "Together these used 7.0 vCPU-hours."]}}